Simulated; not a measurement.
{"formula": "ScZr2Rh9", "space_group": "P4/mmm", "property": "optical response and colour of a metal", "method": {"name": "r²SCAN", "program": "dft", "known_error": "In our tests on 21 metals, its reflectance near 633 nm missed the measured one by 4 percentage points in the median, but by 19 to 28 in copper, TiN and AuAl₂, and in an earlier test by 38 in VN."}, "notes": ["The spectrum is that of independent particles, without local fields or spin–orbit coupling. The free electrons' damping isn't calculated, but taken as 0.1 eV. The transitions between bands are smeared by 0.1 eV, and their lifetimes, which would smooth peaks and dips, are left out.", "A reflectance is a flat surface's at normal incidence, and the colour is that of its mirror reflection in daylight. They and ε are means over polarisations. The film is free-standing and has that mean ε, and the sunlight is AM1.5G. The sphere is far smaller than the wavelength, and a value for a range is a mean over photon energy. The dip is the lowest clear local minimum from 390 to 750 nm, and its place is only rough.", "The lowest plasmon is taken as the first energy at which ε₁ rises through zero with an ε₂ under 2, or under 5 if that zero is sharp. The strongest peak of energy loss can lie far higher. Over 8 eV ε₁ often grazes zero, so the plasmon can be many eV wide, and another zero could have counted. Its energy hasn't been tested against measurement."], "structure": {"cell": {"a": 3.92, "c": 11.747}, "sites": [["Sc", "1a", 0, 0, 0], ["Zr", "2g", 0, 0, 0.3318], ["Rh", "1c", 0.5, 0.5, 0], ["Rh", "2e", 0, 0.5, 0.5], ["Rh", "2h", 0.5, 0.5, 0.333], ["Rh", "4i", 0, 0.5, 0.1653]], "relaxed_in": "r²SCAN", "starting_structure": "a guess, made by putting other elements into another crystal's structure, and relaxing or resizing it with learned potentials"}, "values": {"unscreened_plasma_energy_of_free_electrons_eV": 5.7, "least_unscreened_plasma_energy_over_polarisations_eV": 5.52, "polarisation_of_plasmon_and_onset": "none, as they are those of the mean ε", "lowest_plasmon_eV": 9.92, "interband_onset_eV": null, "reflectance_percent": {"450 nm": 53, "550 nm": 56, "633 nm": 70, "650 nm": 71}, "permittivity_at_633_nm": {"ε1": -15, "ε2": 23}, "dip_in_reflectance": {"wavelength_nm": 520, "reflectance_percent": 48}, "interband_ε2": {"0.5 eV": 20, "0.75 eV": 39, "1 eV": 64, "1.25 eV": 64, "1.5 eV": 42, "2 eV": 21, "3 eV": 19, "5 eV": 10}, "plasmonic_quality_−ε1/ε2_at_633_nm": 0.65, "colour_CIELAB": {"L*": 81, "a*": 11, "b*": 5, "C*": 12}, "sunlight_absorbed_by_an_opaque_piece_percent": 34, "daylight_through_a_10_nm_film_percent": 25, "width_of_hyperbolic_range_eV": 0.0, "absorption_of_a_small_sphere_in_water_um2_per_um3": {"400 to 700 nm": 13, "700 to 1350 nm": 2.8}, "mean_interband_ε2_from_800_to_2500_nm": 49}, "ground_state": {"method": "r²SCAN", "program": "dft", "energy_above_hull_meV_per_atom": 2, "magnetic_order": "none"}, "notes_on_the_results": {"notes": ["The free electrons' plasma energy is 5.70 eV (5.8 across c and 5.5 along c). The mean ε₁ first rises through zero at 0.70 eV, but with an ε₂ of 38 that is too damped to count as a plasmon. The lowest zero that is sharp, or has little loss, is the plasmon at 9.92 eV.", "Up to 8 eV, the mean ε₂ of the transitions between bands has local peaks of 69 at 1.1 eV and 24 at 3.6 eV. It is already over 1 at 0.3 eV, the lowest energy that is looked at, so no onset is given. A clear window, in which it stays under 1 just above the plasmon, is looked for only where the plasmon lies under 5 eV.", "Between 0.5 and 5 eV, a small sphere of it in water absorbs with its most prominent peak at 2.28 eV, where its cross-section for each volume is 18 μm² per μm³ and ε is −3.9 + 13i for the polarisation that absorbs most. By 5 eV that cross-section has risen further, to 43. The sphere's plasmon needs ε₁ near −3.5 and a small ε₂.", "From 2.83 eV to 2.94 eV, ε₁ is negative for one polarisation and positive for another, and that is the widest of several such stretches. But to count as hyperbolic it has to be larger in size than ε₂ in both, and no such range is 0.05 eV wide. Within that stretch it comes nearest at 2.88 eV, where ε is 0.53 + 20i across c and −0.67 + 21i along c."]}, "run_times": {"this_property": ["r²SCAN single point with independent-particle optics (12 atoms, 324 k-points, 162-point k-mesh for the optics, 214 bands, k·p interpolation between the k-points): 2.9 min on 4 vCPUs (AMD EPYC)."]}}